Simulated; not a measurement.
{"formula": "MnPt7", "space_group": "Fm-3m", "property": "surface energy and work function", "of": {"face": "(1 0 0)", "terminations": ["MnPt3, with 4 Pt at 1.96 Å beneath it as cut", "4 Pt, with MnPt3 at 1.96 Å beneath it as cut"]}, "method": {"name": "r²SCAN on a slab", "program": "dft", "known_error": "In our r²SCAN tests on four faces of Fe and Ni, work functions were 0.25 to 1.0 eV too low, and Fe's mean surface energy matched measurement; other magnets' are untested."}, "notes": ["The slab was started in the crystal's magnetic order, and no other was tried at the face.", "The surface stress is rough: in our test on one face of a metal, it went from 0.8 to 1.9 N/m with the mesh and the thickness.", "The moments are sizes, for each element's outermost atoms, however deep those lie. Each is within a sphere whose radius is about 0.4 of its atom's shortest bond, so a change in that bond at the face changes the value by that alone.", "The cut breaks 38.8 Pt–Pt (2.78 Å) and 12.9 Mn–Pt (2.78 Å) bonds per nm², for the two new faces together.", "The slab's two sides differ, so its energy and stress are their means, and any pair of numbers is in the order of the terminations.", "The slab is bare and stoichiometric. A learned potential (PET-OMat) chose its cut and starting positions, from which r²SCAN relaxed it, with its middle held. A reconstruction may have been missed, and no other thickness was tried.", "The values leave out spin–orbit coupling.", "The remaining notes are on the crystal's structure and ground state.", "r²SCAN can give a metal moments that are too large, or that the real one lacks, and can choose the wrong order."], "values": {"mean_surface_energy_J_per_m2": 2.09, "work_function_eV": [5.25, 5.61], "mean_tensile_surface_stress_averaged_over_directions_N_per_m": 2.9, "outer_atoms_move_out_from_slab_middle_A": [{"Pt": -0.06, "Mn": 0.05}, {"Pt": -0.08}], "moment_within_spheres_of_topmost_atoms_μB": [{"Mn": 4.38}, {"Mn": 4.13}], "their_moment_within_spheres_in_the_crystal_μB": [{"Mn": 4.2}, {"Mn": 4.2}]}, "structure": {"cell": {"a": 7.859}, "sites": [["Mn", "4a", 0, 0, 0], ["Pt", "4b", 0.5, 0.5, 0.5], ["Pt", "24d", 0, 0.25, 0.25]], "relaxed_in": "r²SCAN", "starting_structure": "a calculated one from the Open Quantum Materials Database", "slab": {"atoms": 32, "thickness_A": 15.7, "surface_cell": {"a": 5.56, "b": 5.56, "gamma": 90.0}}}, "ground_state": {"method": "r²SCAN", "program": "dft", "energy_above_hull_meV_per_atom": 0, "magnetic_order": "antiferromagnetic"}, "run_times": {"this_property": ["The learned potential PET-OMat, first guess at the structure, which DFT may not use (16 atoms): 9 s on 4 vCPUs (AMD EPYC).", "The learned potential PET-OMat, screening and relaxations of candidate slabs, 3 runs (at most 96 atoms): from 33 s (1 face) to 2.0 min (7 faces) on 16 vCPUs, summing to 3.4 min.", "r²SCAN relaxation in a fixed cell (48 atoms, 28 k-points, spin-polarised, cell with vacuum, 4 steps): 2.5 min on 16 vCPUs (AMD EPYC).", "r²SCAN single point (48 atoms, 60 k-points, spin-polarised, cell with vacuum): 10 s on one H100 GPU.", "r²SCAN single point (16 atoms, 900 k-points, spin-polarised): 50 s on 16 vCPUs (AMD EPYC).", "r²SCAN relaxation in a fixed cell, 3 runs (32 atoms, spin-polarised, cell with vacuum): from 55 s (49 k-points, 5 steps) to 2.7 min (35 k-points, 6 steps) on 16 vCPUs (AMD EPYC), summing to 5.5 min.", "r²SCAN single point, 5 runs (spin-polarised): from 35 s (16 atoms, 900 k-points) to 2.9 min (32 atoms, 70 k-points, cell with vacuum) on 16 vCPUs (AMD EPYC), summing to 8.2 min.", "Together these used 5.5 vCPU-hours and 10 s of an H100.", "These runs were for 4 cuts of its faces together."]}}